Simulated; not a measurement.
{"formula": "MnIr3", "space_group": "Pm-3m", "property": "orbital make-up of the electronic states", "method": {"name": "r²SCAN, with Löwdin's projections of the states", "program": "our DFT code", "known_error": "In our tests on 61 crystals, our DFT code and VASP agreed within 0.05 eV on a centre and 1 point on a share nine times in ten, but another choice of orbitals often changes a share by 10 to 60% of itself, and typically moves a centre by 0.1 eV, or by 0.3 for an early metal's d and 0.7 for a metal's p."}, "notes": ["Our DFT code projects the states on free atoms' orbitals, made orthogonal by Löwdin's method, and our own script averages over energy, so counts and shares are approximate.", "A shell's centre is the mean energy of the middle 80% of its filled states, over all its element's atoms, and its marks are the means around their 10% and 90% points. Its count includes its share of the bonds, so a formally empty shell has one too.", "Energies are from the Fermi level, and states are counted down to −12 eV. A shell may have gaps between its marks, so its centre is a mean and needn't be a level. Weight in a distant band can pull a mark far out, and the centre too.", "Densities of states are of both spins, and are converged to about 5%, except beside narrow peaks and in dips. Those at the Fermi level are averaged over about 0.1 eV, so beside a steep edge they take in its tail.", "The rest of the states lies in shells that aren't named, such as most elements' outer s, or in no orbital, as between the atoms. Most metals' empty p shells aren't projected on, so their neighbours' counts and shares take in part of that weight.", "These states are calculated without spin–orbit coupling, which would split Ir 5d.", "The remaining notes are on the crystal's structure and ground state.", "r²SCAN can give a metal moments that are too large, or that the real one lacks, and can choose the wrong order."], "caution": "The crystal's structure or ground state is in some doubt; see the notes after the results.", "structure": {"cell": {"a": 3.819}, "sites": [["Mn", "1a", 0, 0, 0], ["Ir", "3c", 0, 0.5, 0.5]], "relaxed_in": "r²SCAN", "starting_structure": "a calculated one from the Open Quantum Materials Database"}, "values": {"filled_shells": {"Mn 3d": {"electrons_per_atom": 5.6, "centre_eV": -2.8, "lower_mark_eV": -5.4, "upper_mark_eV": -0.7}, "Ir 5d": {"electrons_per_atom": 7.9, "centre_eV": -3.49, "lower_mark_eV": -6.2, "upper_mark_eV": -0.7}}, "states_at_the_fermi_level_per_eV_per_atom": 0.95, "mean_states_per_eV_per_atom_in_ranges_from_the_fermi_level": {"−1.5 to 0 eV": 1.13, "−0.3 to 0 eV": 1.04, "0 to 0.3 eV": 0.83, "0 to 1.5 eV": 0.7}, "shares_at_the_fermi_level_percent": {"Ir 5d": 76, "Mn 3d": 15, "the rest": 8}, "states_at_the_fermi_level_per_eV_per_atom_of_its_element": {"Mn 3d": 0.59, "Ir 5d": 0.97}}, "ground_state": {"method": "r²SCAN", "program": "our DFT code", "energy_above_hull_meV_per_atom": 29, "magnetic_order": "antiferromagnetic"}, "notes_on_the_results": {"notes": ["Within 1.5 eV of the Fermi level the density of states, per eV and atom and averaged over about 0.1 eV, is highest (1.32) at −1.35 eV. Within 1.5 eV of the Fermi level it is lowest (0.57) at +0.90 eV.", "The remaining notes are on the crystal's structure and ground state.", "Another structure of this formula, one built by analogy with a form of FeIr₃, in space group I4/mmm, lies 13 meV per atom below the crystal.", "In its magnetic order, a distortion strains the crystal by up to 0.6%, which is averaged out in the structure that is given."]}, "run_times": {"this_property": ["Our DFT code, r²SCAN single point with density of states (8 atoms, 405 k-points, 2,601-point k-mesh for the density of states, spin-polarised): 16 s on 16 vCPUs (AMD EPYC)."]}}